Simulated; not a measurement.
{"material": "amorphous SiO₂/largely crystalline HfO₂ with an oxide layer of 50% Dy and 50% Ra, at 3.6×10¹⁴ cations/cm²", "family": "thinner and thicker dipole layers between amorphous silica and largely crystalline hafnia", "design": {"dopant": "Ra", "codopant": "Dy", "share": 50, "cations": 4}, "added_cations_1e14_per_cm2": {"Dy": 1.81, "Ra": 1.81}, "method": "Learned potentials made this structure. NEP89 quenched the two films, and PET-MAD relaxed them, and then, with every mass set to 25 u, melted the middle of the stack at 5000 K, held it at 3200 K for 4.5 ps, cooled it to 1400 K in 9 ps and then to 100 K, and relaxed it. r²SCAN in our DFT code at 500 eV (PAW, Γ point, dipole correction) then relaxed it for up to 12 steps, towards 0.12 eV/Å. Atoms tagged 0 stayed where the potentials put them, and those tagged 2 moved as one body. The undoped stacks' and crystalline oxides' values were calculated beforehand in our DFT code, with the same PAW files. A threshold shift is the vacuum step of a blank, which is the same stack with a layer of HfO₂, less this stack's. The learned potential is poor for open 4f shells, so it melted Y in place of Dy, and only the DFT relaxation tells the two apart. There Dy is trivalent, with its 4f electrons held in the core, so their levels are left out of the gap. The blank's layer has as many cations as this one. What HSE06 adds to the blank is taken from a blank with eight. No cell was tested for whether bonds still join the silica to the hafnia.", "check_against_measurements": "At this dose the method failed its check. With La, Al and Y, mean shifts from the blank were 0.165 V off, where predicting no shift gives 0.166, though the three came out in the measured order. From the stack with no layer, which wasn't the check's zero, they were 0.05 V off. The measured values were interpolated or scaled from other doses, and the other elements and quantities are unchecked at this one. Measured with Dy alone, in other stacks: about −0.25 V from a 1 nm cap, of which an unknown share reached the interface (Van Elshocht et al., Journal of Vacuum Science and Technology B 27, 209, 2009). No measured shift was compared for Ra.", "limits": "There is no silicon channel, gate metal or fixed charge, and the layer was put at the interface by hand. The potentials have no explicit long-range electrostatics. PET-MAD's energies favour large dipoles more than r²SCAN's do, so it probably exaggerates differences between layers. The slab's free faces can set its gap. The melt's height is fixed by an assumed volume for each oxide, which the added thickness mostly repeats.", "note": "This is one small glass. Its step scatters from glass to glass by 0.6 to 1.2 V, depending on the layer, so only the mean of many is a prediction. A state's shares are as our DFT code divides it among the atoms, and another division would give other shares.", "caution": "Some of these results are doubtful; see the notes after them.", "zero_of_the_shifts": "The blank only adds HfO₂ to HfO₂, which should shift nothing, yet its vacuum step lies 0.21 ± 0.05 V from that of the stack with no layer, for an unknown cause. So the zero of these shifts is unsure by about that much, and those from the blank were mostly more negative than the measured ones.", "threshold_shift_of_all_cells_V": {"mean": -0.518, "standard_error": 0.079, "cells": 128, "mean_from_the_stack_with_no_layer": -0.305}, "r2SCAN": {"vacuum_step_hafnia_less_silica_eV": -1.655, "slab_gap_eV": 4.351, "highest_filled_state_shares": {"Si": 0.04, "O": 0.95, "Hf": 0.0, "Dy": 0.01, "Ra": 0.0}, "lowest_empty_state_shares": {"Si": 0.0, "O": 0.4, "Hf": 0.59, "Dy": 0.0, "Ra": 0.0}, "threshold_shift_V": -0.001, "largest_force_left_eV_per_angstrom": 0.091, "dopants": {"Dy": {"effective_coordination_number": 4.76, "oxygen_bond_angstrom": 2.275, "share_of_its_oxygens_on_Si": 0.5, "share_of_its_oxygens_on_Hf": 0.7}, "Ra": {"effective_coordination_number": 7.22, "oxygen_bond_angstrom": 2.91, "share_of_its_oxygens_on_Si": 0.18, "share_of_its_oxygens_on_Hf": 0.88}}, "Si_O_Si_bridges": 44, "oxygens_on_one_Si": 8, "O_O_bonds": 0}, "structure_from_the_learned_potentials": {"cell_angstrom": [10.5, 10.5, 28.0], "elements": "Si O O Si O O Si O O O O O O O O O O O Si Si O Si O O O O Si Si O O Si O O Si Si O Si O Si Si O O O O Si Si O O O O O O O Si Si O O O Si Si Si O O Si O O O Si O O O Si O O O O Hf O O O O Hf O O O O Hf O O O O O O Hf O Hf O O Hf O O O O Hf Hf Hf Hf Hf O Hf Hf Hf Hf O Hf Hf Hf O Hf O O O O Hf O Hf O O O O O O O O O O Hf O O Hf O Hf O O Dy O O O Ra O O Ra Dy", "tags": "001001101000110110010000100110111011001001111000011011011100100101110101111211211112112222121222212212221121211121221122111221112212122211222112111111111", "positions_angstrom": [[9.808, 4.388, 6.043], [6.827, 3.411, 7.837], [9.586, 6.932, 12.128], [0.954, 9.727, 6.491], [6.502, 7.398, 5.495], [2.911, 7.453, 11.598], [3.041, 4.521, 9.259], [2.878, 5.903, 8.399], [8.575, 7.578, 9.831], [0.759, 0.532, 5.505], [5.803, 4.938, 6.047], [9.678, 7.114, 7.499], [4.852, 6.744, 9.938], [4.438, 0.163, 11.29], [9.866, 4.404, 7.658], [3.032, 8.392, 9.173], [0.069, 2.457, 12.468], [4.779, 7.23, 7.332], [6.358, 0.833, 6.479], [8.438, 0.522, 11.098], [8.28, 4.0, 5.649], [10.03, 7.358, 5.935], [0.396, 3.266, 5.55], [7.738, 0.859, 7.377], [6.246, 4.223, 10.473], [0.888, 8.255, 5.809], [6.811, 3.658, 6.24], [9.95, 7.096, 10.551], [2.021, 10.002, 11.093], [4.859, 0.7, 7.195], [0.075, 4.336, 9.086], [5.139, 6.121, 12.492], [5.686, 2.088, 12.442], [3.263, 0.778, 7.629], [5.853, 3.358, 9.185], [3.252, 4.906, 10.903], [3.914, 7.117, 8.675], [10.159, 9.804, 7.513], [5.75, 1.09, 11.17], [6.037, 6.415, 6.69], [4.265, 3.652, 8.656], [4.496, 2.69, 16.54], [5.876, 1.792, 9.719], [1.603, 3.808, 9.098], [4.1, 6.342, 11.334], [0.844, 1.93, 6.355], [7.196, 6.24, 7.849], [6.655, 10.052, 5.498], [10.175, 5.834, 5.369], [0.808, 5.051, 12.865], [10.452, 5.716, 9.903], [2.39, 1.992, 6.918], [0.627, 8.132, 10.326], [3.002, 0.746, 10.801], [7.415, 8.677, 5.892], [9.472, 0.039, 12.245], [9.784, 3.316, 10.055], [3.09, 1.001, 9.211], [9.21, 0.554, 8.024], [8.287, 7.394, 8.267], [10.181, 1.068, 13.31], [6.299, 2.237, 5.634], [8.869, 8.301, 5.248], [2.176, 8.488, 10.565], [10.222, 1.77, 7.555], [8.778, 4.436, 12.417], [6.95, 10.451, 11.316], [9.359, 3.165, 11.567], [7.6, 8.695, 7.534], [9.044, 0.388, 9.627], [2.43, 9.941, 7.159], [9.828, 5.625, 13.038], [6.047, 2.385, 18.559], [0.726, 0.299, 14.202], [8.124, 2.971, 17.468], [6.313, 8.963, 22.741], [6.25, 3.838, 17.082], [2.83, 5.407, 19.121], [2.815, 8.966, 22.743], [4.692, 5.244, 16.828], [9.082, 7.597, 17.556], [8.306, 7.314, 15.762], [6.901, 3.504, 15.098], [4.56, 6.56, 20.739], [2.569, 2.636, 18.529], [6.449, 7.479, 18.654], [4.558, 2.562, 22.315], [9.811, 6.524, 22.7], [1.062, 9.285, 20.93], [2.812, 3.711, 22.753], [1.707, 5.024, 16.707], [6.309, 1.269, 22.686], [1.758, 3.074, 14.713], [2.812, 10.4, 21.21], [1.054, 1.314, 20.73], [6.314, 10.4, 21.213], [4.558, 1.31, 20.729], [2.626, 2.072, 11.623], [9.813, 10.404, 21.216], [9.813, 8.968, 22.748], [9.929, 5.224, 19.037], [4.563, 9.283, 20.924], [8.062, 1.313, 20.734], [4.563, 7.816, 22.32], [1.046, 1.115, 18.56], [7.894, 1.251, 18.53], [1.059, 2.562, 22.32], [9.935, 10.415, 15.771], [6.306, 3.711, 22.743], [1.201, 4.246, 18.403], [8.098, 6.23, 18.64], [3.23, 4.012, 15.736], [8.065, 7.816, 22.32], [6.348, 5.029, 19.012], [6.31, 5.151, 21.219], [2.81, 5.152, 21.225], [4.664, 6.259, 18.581], [9.25, 5.779, 14.547], [1.062, 7.818, 22.325], [9.81, 1.272, 22.69], [7.757, 5.476, 16.758], [2.775, 0.07, 19.093], [0.898, 10.292, 17.067], [9.812, 5.154, 21.226], [8.065, 6.562, 20.738], [2.188, 3.564, 12.869], [9.732, 0.364, 19.134], [6.369, 10.386, 19.033], [8.062, 4.036, 20.933], [8.066, 9.285, 20.927], [3.881, 4.157, 13.827], [2.812, 6.523, 22.696], [0.185, 2.687, 17.587], [2.808, 1.269, 22.681], [1.061, 4.038, 20.938], [6.315, 6.521, 22.69], [5.751, 9.039, 17.558], [9.512, 8.682, 15.057], [4.557, 4.034, 20.928], [8.06, 2.565, 22.32], [9.809, 3.713, 22.752], [4.292, 1.444, 18.397], [6.644, 8.387, 15.882], [1.058, 6.565, 20.742], [9.08, 3.618, 15.696], [8.183, 2.088, 11.542], [4.689, 0.127, 16.944], [4.049, 7.979, 17.825], [6.221, 0.808, 14.695], [9.137, 1.584, 14.521], [8.171, 0.273, 16.8], [1.4, 7.938, 18.237], [6.106, 4.225, 12.668]]}, "structure_after_r2SCAN": {"cell_angstrom": [10.5, 10.5, 28.0], "elements": "Si O O Si O O Si O O O O O O O O O O O Si Si O Si O O O O Si Si O O Si O O Si Si O Si O Si Si O O O O Si Si O O O O O O O Si Si O O O Si Si Si O O Si O O O Si O O O Si O O O O Hf O O O O Hf O O O O Hf O O O O O O Hf O Hf O O Hf O O O O Hf Hf Hf Hf Hf O Hf Hf Hf Hf O Hf Hf Hf O Hf O O O O Hf O Hf O O O O O O O O O O Hf O O Hf O Hf O O Dy O O O Ra O O Ra Dy", "tags": "001001101000110110010000100110111011001001111000011011011100100101110101111211211112112222121222212212221121211121221122111221112212122211222112111111111", "positions_angstrom": [[9.808, 4.388, 6.043], [6.827, 3.411, 7.837], [9.565, 6.76, 12.134], [0.954, 9.727, 6.491], [6.502, 7.398, 5.495], [2.998, 7.394, 11.624], [3.039, 4.515, 9.245], [2.878, 5.903, 8.399], [8.591, 7.572, 9.834], [0.759, 0.532, 5.505], [5.803, 4.938, 6.047], [9.678, 7.114, 7.499], [4.869, 6.704, 9.918], [4.47, -0.024, 11.114], [9.866, 4.404, 7.658], [3.024, 8.368, 9.196], [0.163, 2.227, 12.309], [4.779, 7.23, 7.332], [6.358, 0.833, 6.479], [8.442, 0.363, 11.06], [8.28, 4.0, 5.649], [10.03, 7.358, 5.935], [0.396, 3.266, 5.55], [7.738, 0.859, 7.377], [6.271, 4.11, 10.482], [0.888, 8.255, 5.809], [6.811, 3.658, 6.24], [9.928, 7.006, 10.569], [2.012, 9.92, 11.103], [4.859, 0.7, 7.195], [0.062, 4.263, 9.078], [5.196, 5.957, 12.475], [5.679, 1.898, 12.364], [3.263, 0.778, 7.629], [5.848, 3.302, 9.174], [3.281, 4.857, 10.878], [3.914, 7.117, 8.675], [10.159, 9.804, 7.513], [5.754, 0.948, 11.071], [6.037, 6.415, 6.69], [4.265, 3.652, 8.656], [4.7, 2.208, 16.276], [5.875, 1.715, 9.649], [1.607, 3.793, 9.089], [4.169, 6.261, 11.331], [0.844, 1.93, 6.355], [7.196, 6.24, 7.849], [6.655, 10.052, 5.498], [10.175, 5.834, 5.369], [0.908, 4.885, 12.664], [10.367, 5.616, 9.91], [2.39, 1.992, 6.918], [0.662, 7.984, 10.399], [3.029, 0.614, 10.752], [7.415, 8.677, 5.892], [9.502, -0.188, 12.141], [9.792, 3.165, 9.971], [3.046, 0.975, 9.192], [9.21, 0.554, 8.024], [8.287, 7.394, 8.267], [10.34, 0.816, 13.138], [6.299, 2.237, 5.634], [8.869, 8.301, 5.248], [2.198, 8.394, 10.61], [10.222, 1.77, 7.555], [8.874, 4.235, 12.339], [6.952, 10.303, 11.235], [9.42, 2.963, 11.49], [7.6, 8.695, 7.534], [9.054, 0.309, 9.597], [2.43, 9.941, 7.159], [9.928, 5.406, 12.934], [6.263, 1.869, 18.286], [0.92, -0.014, 13.932], [8.34, 2.564, 17.29], [6.543, 8.45, 22.507], [6.456, 3.366, 16.838], [3.065, 4.881, 18.91], [3.045, 8.452, 22.509], [4.882, 4.763, 16.621], [9.294, 7.141, 17.41], [8.52, 6.951, 15.621], [7.113, 3.12, 14.895], [4.789, 6.047, 20.504], [2.789, 2.163, 18.22], [6.653, 6.982, 18.431], [4.788, 2.049, 22.081], [10.041, 6.011, 22.466], [1.291, 8.772, 20.696], [3.041, 3.198, 22.518], [1.853, 4.619, 16.567], [6.539, 0.756, 22.452], [1.833, 2.798, 14.554], [3.042, 9.887, 20.975], [1.284, 0.801, 20.496], [6.543, 9.887, 20.979], [4.787, 0.796, 20.495], [2.74, 1.946, 11.578], [10.043, 9.891, 20.982], [10.043, 8.454, 22.513], [10.127, 4.724, 18.822], [4.792, 8.77, 20.69], [8.292, 0.8, 20.499], [4.793, 7.303, 22.085], [1.264, 0.621, 18.32], [8.128, 0.786, 18.29], [1.289, 2.049, 22.086], [10.176, 10.032, 15.523], [6.536, 3.198, 22.508], [1.393, 3.762, 18.23], [8.3, 5.726, 18.416], [3.391, 3.581, 15.63], [8.294, 7.303, 22.086], [6.554, 4.526, 18.796], [6.54, 4.638, 20.984], [3.04, 4.638, 20.991], [4.87, 5.774, 18.375], [9.486, 5.441, 14.481], [1.292, 7.305, 22.09], [10.039, 0.759, 22.456], [7.927, 5.057, 16.536], [3.002, -0.403, 18.863], [1.123, 9.844, 16.808], [10.041, 4.641, 20.992], [8.295, 6.049, 20.503], [2.292, 3.426, 12.772], [9.962, -0.142, 18.906], [6.614, 9.889, 18.796], [8.292, 3.523, 20.698], [8.296, 8.772, 20.693], [3.992, 3.926, 13.75], [3.042, 6.01, 22.462], [0.386, 2.208, 17.389], [3.037, 0.756, 22.446], [1.291, 3.525, 20.704], [6.545, 6.008, 22.456], [5.922, 8.544, 17.36], [9.742, 8.281, 14.879], [4.787, 3.52, 20.693], [8.29, 2.052, 22.085], [10.039, 3.2, 22.518], [4.5, 0.956, 18.128], [6.842, 7.995, 15.677], [1.287, 6.052, 20.508], [9.304, 3.248, 15.533], [8.216, 1.921, 11.523], [4.895, -0.364, 16.709], [4.241, 7.468, 17.613], [6.364, 0.363, 14.5], [9.35, 1.271, 14.392], [8.424, -0.133, 16.56], [1.546, 7.43, 17.968], [6.154, 4.002, 12.669]]}, "notes_on_the_results": {"known_limit": "Where our DFT code holds a lanthanide's 4f shell in the core, it uses pslibrary's PAW files with an added f projector. That projector was set by agreement with VASP, so a repeat in VASP isn't wholly independent. "}, "run_times": ["melt and quench of 2 cells with the learned potential PET-MAD, 64 runs (153 atoms): 2,595 to 5,361 s each on 4 vCPUs (AMD EPYC, Intel Xeon).", "r²SCAN relaxation in our DFT code, 128 runs (153 atoms): 208 to 2,687 s each on 16 vCPUs (AMD EPYC, Intel Xeon).", "HSE06 single point in our DFT code, 4 runs (153 atoms): 413 to 945 s each on 16 vCPUs (AMD EPYC, Intel Xeon)."]}